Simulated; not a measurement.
{"formula": "SnP2O7", "space_group": "P2_1/c", "property": "band gap", "method": {"name": "HSE06, without phonons or spin–orbit coupling, but for the values that name the coupling", "program": "dft"}, "notes": ["The change that spin–orbit coupling makes to the gap is from HSE06 made self-consistent with it.", "Coordinates of k are in the reciprocal axes of the conventional cell."], "structure": {"cell": {"a": 8.698, "b": 5.074, "c": 13.637, "beta": 114.6}, "sites": [["Sn", "4e", 0.2359, 0.2458, 0.4773], ["P", "4e", 0.1803, 0.742, 0.1196], ["P", "4e", 0.34, 0.7465, 0.3628], ["O", "4e", 0.011, 0.6676, 0.6149], ["O", "4e", 0.1747, 0.0452, 0.586], ["O", "4e", 0.2157, 0.57, 0.8808], ["O", "4e", 0.2538, 0.5848, 0.5598], ["O", "4e", 0.3082, 0.0418, 0.8776], ["O", "4e", 0.3135, 0.7288, 0.7409], ["O", "4e", 0.4797, 0.1645, 0.5752]], "relaxed_in": "r²SCAN", "starting_structure": "a calculated one from the Materials Project"}, "values": {"band_gap_eV": 6.25, "gap_type": "indirect", "valence_top_at": "zone-boundary point k = (0.5, 0.5, 0)", "conduction_bottom_at": "Γ", "least_direct_gap_eV": 6.3, "least_direct_gap_at": "Γ", "band_gap_with_spin_orbit_eV": 6.25, "least_direct_gap_with_spin_orbit_eV": 6.3}, "ground_state": {"method": "r²SCAN", "program": "dft", "energy_above_hull_meV_per_atom": 0, "band_gap_eV": 5.06, "band_gap_with_spin_orbit_eV": 5.06, "magnetic_order": "none"}, "notes_on_the_results": {"on_the_method": {"known_error": "In our tests on 19 crystals other than halides to which it gave over 6 eV, HSE06 missed the measured gap, mostly an edge of absorption, by 0.65 eV on average, and was usually too narrow."}}, "run_times": {"this_property": ["HSE06 single point with band energies, 2 runs (40 atoms): 17 s (8 k-points, bands at 1 k-point) and 28 s (12 k-points, bands at 6 k-points) on 16 vCPUs.", "HSE06+SOC single point with band energies (40 atoms, 8 k-points, bands at 1 k-point): 65 s on 32 vCPUs (AMD EPYC).", "Together these used 47 vCPU-minutes."]}}